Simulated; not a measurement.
{"formula": "TiCo3B2", "space_group": "P6/mmm", "property": "magnetic moments under pressure", "method": {"name": "r²SCAN, from cells of slightly less and more volume with the shape and atoms relaxed, at 0 K", "program": "dft", "known_error": "In our tests of r²SCAN on three strongly magnetic metals, the net moment's fall with pressure was within 12% of the measured one in two of them, but three times too small in YFe₂, and in 29 crystals whose d ln m/d ln V was 1 or more, another meta-GGA found no magnetic order in half, and typically differed by a factor of two in the rest."}, "notes": ["The remaining notes are on the crystal's structure and ground state.", "r²SCAN puts the magnetic metals Cr, Fe and Co too low in energy beside many of their compounds, so one that has been made can seem unstable, most of all where that element is among its competing phases.", "r²SCAN can give a metal moments that are too large, or that the real one lacks, and can choose the wrong order."], "caution": "The crystal's structure or ground state is in some doubt; see the notes after the results.", "values": {"log_moment_slope_with_log_volume": 2.7, "hydrostatic_bulk_modulus_GPa": 260}, "structure": {"cell": {"a": 4.797, "c": 2.892}, "sites": [["Ti", "1a", 0, 0, 0], ["Co", "3g", 0.5, 0, 0.5], ["B", "2c", "1/3", "2/3", 0]], "relaxed_in": "r²SCAN", "starting_structure": "a calculated one from the Alexandria database"}, "ground_state": {"method": "r²SCAN", "program": "dft", "energy_above_hull_meV_per_atom": 189, "magnetic_order": "antiferromagnetic", "kind_of_order_is_decided_in_this_method": false}, "notes_on_the_results": {"notes": ["With 2% less and more volume (steps of 0.02 in ln V), and the shape and atoms relaxed, in the same magnetic order, the pressure changes by +5.42 and −4.97 GPa, which is a bulk modulus of 260 GPa. Each 1% of volume changes a by 0.37% and c by 0.26%.", "The integral of the spin density's size, which is 0.17 μB per atom, changes by −5.42% when squeezed and by +5.39% when stretched, so d ln m/d ln V is 2.70.", "The remaining notes are on the crystal's structure and ground state.", "Another structure of this formula, one built by analogy in space group R-3m, lies 65 meV per atom below the crystal.", "The magnetic order is undecided, since the lowest states are too close to rank with confidence.", "In its magnetic order, a distortion shifts atoms by up to 0.01 Å, which is averaged out in the structure that is given."]}, "run_times": {"this_property": ["r²SCAN relaxation in a fixed cell, 6 runs (12 atoms, 800 k-points, spin-polarised): from 12 s (1 step) to 56 s (3 steps) on 16 vCPUs, summing to 4.1 min."]}}